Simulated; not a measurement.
{"formula": "Y2MgIn9", "space_group": "P4/mmm", "property": "plasma frequency and Fermi velocity", "method": {"name": "r²SCAN", "program": "The DFT code and BoltzTraP2 26.3.1", "known_error": "In our tests on 28 metals, its plasma frequencies missed the measured ones by 13% in the median and were mostly too high, most of all in the magnets Fe and FeSn, at 1.7 and 2.6 times the measured."}, "notes": ["BoltzTraP2 interpolated the bands from 3045 irreducible k-points. The sums over the Fermi surface are at 300 K, without spin–orbit coupling. The plasma frequency is Drude's, unscreened. All electrons are taken to have one mean free path λ, which isn't calculated. Correlations that make electrons heavier are left out."], "values": {"plasma_frequency_eV": 5.9, "rms_fermi_velocity_1e5_m_per_s": 8.66, "resistivity_times_mean_free_path_1e-16_ohm_m2": 12.9, "lowest_plasma_frequency_eV": 5.73, "highest_plasma_frequency_eV": 5.98, "resistivity_times_mean_free_path_along_best_axis_1e-16_ohm_m2": 12.9, "resistivity_times_mean_free_path_along_worst_axis_1e-16_ohm_m2": 13.1}, "structure": {"cell": {"a": 4.603, "c": 13.843}, "sites": [["Y", "2g", 0, 0, 0.3338], ["Mg", "1a", 0, 0, 0], ["In", "1c", 0.5, 0.5, 0], ["In", "2e", 0, 0.5, 0.5], ["In", "2h", 0.5, 0.5, 0.3343], ["In", "4i", 0, 0.5, 0.1612]], "relaxed_in": "r²SCAN", "starting_structure": "a calculated one from the Alexandria database"}, "ground_state": {"method": "r²SCAN", "program": "dft", "energy_above_hull_meV_per_atom": 26, "magnetic_order": "none"}, "notes_on_the_results": {"notes": ["The plasma frequency is 5.98 eV in the ab plane and 5.73 along c, with a root mean square of 5.90. On their own k-mesh, these sums have 0.43 states per eV and atom at the Fermi level.", "The resistivity times λ is 12.9 × 10⁻¹⁶ Ω m² in the ab plane and 13.1 along c, with a harmonic mean of 12.9."]}, "run_times": {"this_property": ["r²SCAN single point with band energies (12 atoms, 144 k-points, bands at 40 k-points): 19 s on 4 vCPUs (AMD EPYC).", "r²SCAN single point with band energies, 11 runs (12 atoms, 144 k-points): from 11 s (bands at 84 k-points) to 52 s (bands at 1,155 k-points) on 16 vCPUs, summing to 5.8 min.", "BoltzTraP2, band interpolation and Boltzmann transport, 6 runs (12 atoms): from 8 s (8 bands, 40 irreducible k-points) to 1.9 min (7 bands, 3,045 irreducible k-points) on 4 vCPUs (AMD EPYC), summing to 3.0 min.", "Together these used 1.8 vCPU-hours."]}}